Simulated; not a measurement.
{"formula": "Y2Ga2Sn", "space_group": "Cmmm", "property": "relaxed structure and formation energy", "method": {"name": "r²SCAN", "program": "dft", "known_error": "On alloys and other crystals with few anions or none in our tests, it missed measured formation enthalpies by 0.05 eV per atom and volumes by 1.5% on average. Its competing phases and elements may have used any of our builds. Put on one zero, their energies agreed within 0.13 meV per atom in nine of ten, but about one magnetic run in fifty ended in another state."}, "notes": ["A learned potential took the relaxation's first steps, and DFT finished it. No distortion of lower symmetry was looked for, except any that an order of spins or orbitals brings, so the crystal may be unstable against one.", "The values with spin–orbit coupling rest on a further run, with no atom moved. All the others leave it out.", "The hull is built from a list of measured and predicted phases of these elements, in the same method. Most of those were relaxed by a learned potential and then loosely by DFT, which in a few left the potential's cell as it was.", "In our tests the cohesive energies of 22 transition metals missed by 0.4 eV per atom on average, and a compound carries its elements' errors in proportion.", "The states at the Fermi level are averaged over about 0.1 eV.", "The formation energy is relative to hcp Y (ferromagnetic in r²SCAN, unlike the real metal; the moments lower that metal by about 40 meV per Y atom), α-Ga and grey Sn.", "r²SCAN puts grey tin, the reference for Sn, about 0.1 eV per atom too far below white tin, the metal (against the real difference in Mehl et al., arXiv:2010.07168). So a metal's formation energy can be about 0.1 eV too high for each Sn atom, as our fit to measured intermetallics also finds, with a wide scatter. That changes its energy above the hull only where elemental Sn is a competing phase."], "structure": {"cell": {"a": 4.064, "b": 13.696, "c": 4.174}, "sites": [["Y", "4i", 0, 0.1306, 0], ["Ga", "4j", 0, 0.2992, 0.5], ["Sn", "2c", 0.5, 0, 0.5]], "relaxed_in": "r²SCAN", "before_relaxation": {"source": "a calculated one from the Alexandria database", "space_group": "Cmmm", "cell": {"a": 4.082, "b": 13.972, "c": 4.141}, "sites": [["Y", "4i", 0, 0.1312, 0], ["Ga", "4j", 0, 0.2995, 0.5], ["Sn", "2c", 0.5, 0, 0.5]]}}, "values": {"formation_energy_eV_per_atom": -0.726, "energy_above_hull_meV_per_atom": 79, "cohesive_energy_eV_per_atom": 4.16, "band_gap_eV": 0.0, "states_at_fermi_level_per_eV_per_atom": 0.47, "unenhanced_sommerfeld_coefficient_mJ_per_K2_per_mol_of_atoms": 1.11, "density_g_per_cm3": 6.23, "volume_Å3_per_atom": 23.23, "magnetic_order": "none", "formation_energy_with_spin_orbit_eV_per_atom": -0.727, "band_gap_with_spin_orbit_eV": 0.0, "states_at_fermi_level_with_spin_orbit_per_eV_per_atom": 0.47, "dimensions_of_bonding": 3, "is_polar": false, "nearest_neighbours_Å": {"Ga–Ga": 2.44, "Ga–Sn": 2.75, "Y–Ga": 3.07}, "neighbours": {"Y": "6 Ga (4 at 3.07 and 2 at 3.11 Å), 4 Sn at 3.42 Å and 1 Y at 3.58 Å", "Ga": "2 Ga at 2.44 Å (113° apart), 1 Sn at 2.75 Å and 6 Y (4 at 3.07 and 2 at 3.11 Å)", "Sn": "2 Ga at 2.75 Å (180° apart) and 8 Y at 3.42 Å"}, "lowest_mixture_of_other_formulas": [{"formula": "YGa2", "space_group": "P6/mmm", "share_of_atoms": 0.6, "formation_energy_eV_per_atom": -0.773, "structure_is_from": "the Materials Project"}, {"formula": "YSn", "space_group": "Cmcm", "share_of_atoms": 0.4, "formation_energy_eV_per_atom": -0.853, "structure_is_by_analogy": true}], "energy_above_that_mixture_meV_per_atom": 79}, "notes_on_the_results": {"notes": ["Another structure of this formula, one from OQMD in space group P4/mbm, lies 29 meV per atom below the crystal. That structure has a formation energy of −0.755 eV per atom and 22.9 Å³ per atom, and is listed with 10 atoms in its primitive cell. On its own mesh of k-points, that structure's gap is zero in r²SCAN.", "No lower state came from starting with parallel or opposed spins."]}, "run_times": {"relaxation_and_ground_state": ["The learned potential PET-MAD, first guess at the structure, which DFT may not use (5 atoms): 11 s on 4 vCPUs (Intel Xeon).", "r²SCAN single point, 12 runs: from 7 s (5 atoms, 280 k-points, light settings) to 22 s (5 atoms, 280 k-points, spin-polarised, light settings) on 4 vCPUs (Intel Xeon), summing to 3.0 min.", "r²SCAN single point (10 atoms, 144 k-points, spin-polarised, light settings): 9 s on 16 vCPUs (Intel Xeon).", "r²SCAN relaxation (5 atoms, 336 k-points, 7 steps): 25 s on 4 vCPUs (Intel Xeon).", "r²SCAN single point with band energies (5 atoms, 400 k-points, bands at 302 k-points): 23 s on 4 vCPUs (Intel Xeon).", "r²SCAN single point with density of states (5 atoms, 300 k-points, 2,400-point k-mesh for the density of states): 10 s on 4 vCPUs (Intel Xeon).", "r²SCAN+SOC single point with density of states (5 atoms, 300 k-points, 2,400-point k-mesh for the density of states): 41 s on 16 vCPUs (Intel Xeon).", "Together these used 30 vCPU-minutes."]}}